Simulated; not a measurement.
{"formula": "C11H12Cl3NO3", "space_group": "P-1", "property": "electric field gradients and quadrupole couplings", "method": {"name": "r²SCAN+rVV10", "program": "dft", "known_error": "In our tests on 74 crystals, 83 quadrupole couplings of various elements lay typically 10% from the measured ones, and within 25% four times in five, though small ones can be far off."}, "notes": ["The gradients are for atoms at rest. Vzz is the tensor's principal value of largest size. A coupling is the size of eQVzz/h, for the isotope's tabulated quadrupole moment Q (Stone, IAEA, INDC(NDS)-0833, 2021). A site's number counts its element's sites in the structure's order.", "Our tests had no ²H, and no ¹⁴N in a molecule. Where water or a CH₃, NH₃ or NH₄ group turns, a measured coupling is an average, and can be far smaller.", "The remaining notes are on the crystal's structure and ground state.", "In a crystal of molecules, the gap in r²SCAN+rVV10 was typically 35 to 45% narrower than by G₀W₀ in our tests."], "caution": "Some of these results are doubtful; see the notes after them.", "values": {"sites": {"C1": {"Vzz_1e21_V_per_m2": 2.54, "asymmetry": 0.5}, "C2": {"Vzz_1e21_V_per_m2": 3.12, "asymmetry": 0.09}, "C3": {"Vzz_1e21_V_per_m2": 3.03, "asymmetry": 0.11}, "C4": {"Vzz_1e21_V_per_m2": 2.9, "asymmetry": 0.22}, "C5": {"Vzz_1e21_V_per_m2": 2.62, "asymmetry": 0.29}, "C6": {"Vzz_1e21_V_per_m2": 2.77, "asymmetry": 0.2}, "C7": {"Vzz_1e21_V_per_m2": -2.51, "asymmetry": 0.71}, "C8": {"Vzz_1e21_V_per_m2": 3.55, "asymmetry": 0.36}, "C9": {"Vzz_1e21_V_per_m2": 2.95, "asymmetry": 0.15}, "C10": {"Vzz_1e21_V_per_m2": 4.18, "asymmetry": 0.73}, "C11": {"Vzz_1e21_V_per_m2": -3.47, "asymmetry": 0.11}, "H1": {"Vzz_1e21_V_per_m2": 2.59, "asymmetry": 0.05, "isotope": "2H", "quadrupole_coupling_size_MHz": 0.179, "highest_NQR_line_MHz": 0.137}, "H2": {"Vzz_1e21_V_per_m2": 2.66, "asymmetry": 0.07, "isotope": "2H", "quadrupole_coupling_size_MHz": 0.184, "highest_NQR_line_MHz": 0.141}, "H3": {"Vzz_1e21_V_per_m2": 2.64, "asymmetry": 0.07, "isotope": "2H", "quadrupole_coupling_size_MHz": 0.182, "highest_NQR_line_MHz": 0.14}, "H4": {"Vzz_1e21_V_per_m2": 2.9, "asymmetry": 0.06, "isotope": "2H", "quadrupole_coupling_size_MHz": 0.201, "highest_NQR_line_MHz": 0.153}, "H5": {"Vzz_1e21_V_per_m2": 2.89, "asymmetry": 0.06, "isotope": "2H", "quadrupole_coupling_size_MHz": 0.199, "highest_NQR_line_MHz": 0.153}, "H6": {"Vzz_1e21_V_per_m2": 3.09, "asymmetry": 0.17, "isotope": "2H", "quadrupole_coupling_size_MHz": 0.213, "highest_NQR_line_MHz": 0.169}, "H7": {"Vzz_1e21_V_per_m2": 2.86, "asymmetry": 0.07, "isotope": "2H", "quadrupole_coupling_size_MHz": 0.198, "highest_NQR_line_MHz": 0.152}, "H8": {"Vzz_1e21_V_per_m2": 2.87, "asymmetry": 0.07, "isotope": "2H", "quadrupole_coupling_size_MHz": 0.198, "highest_NQR_line_MHz": 0.152}, "H9": {"Vzz_1e21_V_per_m2": 2.68, "asymmetry": 0.07, "isotope": "2H", "quadrupole_coupling_size_MHz": 0.185, "highest_NQR_line_MHz": 0.142}, "H10": {"Vzz_1e21_V_per_m2": 2.67, "asymmetry": 0.07, "isotope": "2H", "quadrupole_coupling_size_MHz": 0.184, "highest_NQR_line_MHz": 0.141}, "H11": {"Vzz_1e21_V_per_m2": 2.67, "asymmetry": 0.23, "isotope": "2H", "quadrupole_coupling_size_MHz": 0.184, "highest_NQR_line_MHz": 0.149}, "H12": {"Vzz_1e21_V_per_m2": 2.88, "asymmetry": 0.05, "isotope": "2H", "quadrupole_coupling_size_MHz": 0.199, "highest_NQR_line_MHz": 0.152}, "O1": {"Vzz_1e21_V_per_m2": -12.1, "asymmetry": 0.72, "isotope": "17O", "quadrupole_coupling_size_MHz": 7.49, "highest_NQR_line_MHz": 2.07}, "O2": {"Vzz_1e21_V_per_m2": 15.6, "asymmetry": 0.97, "isotope": "17O", "quadrupole_coupling_size_MHz": 9.68, "highest_NQR_line_MHz": 2.57}, "O3": {"Vzz_1e21_V_per_m2": 17.2, "asymmetry": 0.63, "isotope": "17O", "quadrupole_coupling_size_MHz": 10.7, "highest_NQR_line_MHz": 3.0}, "N": {"Vzz_1e21_V_per_m2": -7.8, "asymmetry": 0.45, "isotope": "14N", "quadrupole_coupling_size_MHz": 3.86, "highest_NQR_line_MHz": 3.33}, "Cl1": {"Vzz_1e21_V_per_m2": 39.0, "asymmetry": 0.02, "Vzz_axis": "towards a neighbouring C", "isotope": "35Cl", "quadrupole_coupling_size_MHz": 77.0, "highest_NQR_line_MHz": 38.5}, "Cl2": {"Vzz_1e21_V_per_m2": 37.8, "asymmetry": 0.01, "Vzz_axis": "towards a neighbouring C", "isotope": "35Cl", "quadrupole_coupling_size_MHz": 74.6, "highest_NQR_line_MHz": 37.3}, "Cl3": {"Vzz_1e21_V_per_m2": 39.1, "asymmetry": 0.02, "Vzz_axis": "towards a neighbouring C", "isotope": "35Cl", "quadrupole_coupling_size_MHz": 77.3, "highest_NQR_line_MHz": 38.6}}}, "structure": {"cell": {"a": 6.332, "b": 9.497, "c": 11.324, "alpha": 89.87, "beta": 77.06, "gamma": 84.54}, "sites": [["C", "2i", 0.0306, 0.3985, 0.265], ["C", "2i", 0.0994, 0.2985, 0.4505], ["C", "2i", 0.1222, 0.6838, 0.4967], ["C", "2i", 0.1131, 0.4432, 0.1362], ["C", "2i", 0.1913, 0.5848, 0.682], ["C", "2i", 0.1752, 0.3396, 0.3321], ["C", "2i", 0.1927, 0.2208, 0.0204], ["C", "2i", 0.2341, 0.5758, 0.1313], ["C", "2i", 0.2677, 0.6259, 0.5633], ["C", "2i", 0.3177, 0.0267, 0.8847], ["C", "2i", 0.4343, 0.0559, 0.7556], ["H", "2i", -0.0271, 0.4676, 0.0954], ["H", "2i", 0.1269, 0.6602, 0.186], ["H", "2i", 0.1435, 0.0299, 0.8903], ["H", "2i", 0.1817, 0.7169, 0.4046], ["H", "2i", 0.213, 0.2506, 0.5012], ["H", "2i", 0.1939, 0.6866, 0.9897], ["H", "2i", 0.3049, 0.5429, 0.7355], ["H", "2i", 0.3479, 0.3224, 0.2906], ["H", "2i", 0.3791, 0.9223, 0.9094], ["H", "2i", 0.3773, 0.5534, 0.17], ["H", "2i", 0.425, 0.3471, 0.0372], ["H", "2i", 0.441, 0.6152, 0.5236], ["O", "2i", 0.0025, 0.1963, 0.0299], ["O", "2i", 0.3071, 0.6184, 0.0101], ["O", "2i", 0.3639, 0.1288, 0.9639], ["N", "2i", 0.2618, 0.3335, 0.0634], ["Cl", "2i", 0.2781, 0.9642, 0.2602], ["Cl", "2i", 0.3517, 0.233, 0.7175], ["Cl", "2i", 0.3572, 0.9333, 0.6588]], "relaxed_in": "r²SCAN+rVV10", "starting_structure": "a measured one from the Crystallography Open Database"}, "ground_state": {"method": "r²SCAN+rVV10", "program": "dft", "energy_above_hull_meV_per_atom": 272, "magnetic_order": "none"}, "notes_on_the_results": {"notes": ["By Löwdin's projections, Cl1's p orbital along the axis of Vzz holds 1.24 electrons, and the two across it 1.94 each on average; Cl2's p orbital along the axis of Vzz holds 1.25 electrons, and the two across it 1.94 each on average; Cl3's p orbital along the axis of Vzz holds 1.22 electrons, and the two across it 1.94 each on average. These counts move charge from anions to cations, so they compare only between sites with like neighbours, and to about 0.03 electron. In our tests such counts followed large changes of a gradient, but not always those of about 10%.", "Where the asymmetry is near 1, Vzz's sign and axis say little.", "The remaining notes are on the crystal's structure and ground state.", "Its volume ends 6% smaller than in the measured structure from which it began. The calculation leaves out thermal and zero-point expansion."]}, "run_times": {"this_property": ["r²SCAN+rVV10 single point with electric field gradients (60 atoms, 72 k-points): 31 s on 16 vCPUs (Intel Xeon).", "r²SCAN+rVV10 single point (60 atoms, 72 k-points): 71 s on 16 vCPUs (Intel Xeon).", "Together these used 27 vCPU-minutes."]}}